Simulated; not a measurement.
{"series": "Hf0.5Zr0.5O2 with 2n Y on cation sites and n anion vacancies, in a cell of 32 formula units, as a (111) film at +2% strain", "what_changes": "the number n", "about": "These values are gathered from the members' own records, and the series may have further members that aren't given here. A pair of members is compared in the methods that have both. The methods disagree on it if two put it in opposite orders, each by more than any stated margin, and it's otherwise too close to tell if one is within that margin. Signs are counted likewise. A percentage is null where the mean size is within the margin. Agreement between methods doesn't show that they're right.", "quantities": [{"quantity": "the monoclinic (P2₁/c) phase's energy over that of the polar phase in the film's named orientation, in meV per formula unit"}, {"quantity": "the tetragonal (P4₂/nmc) phase's energy over that of the polar phase in the film's named orientation, in meV per formula unit"}, {"quantity": "the best-oriented polar phase's energy over that of the polar phase in the film's named orientation, in meV per formula unit"}, {"quantity": "the polar phase's gap, in eV", "methods_and_checks": ["DFT, from structures that the learned potential PET-MAD proposed. Each semilocal functional has its own relaxations, and any other method is a single point on those of r²SCAN+rVV10. A film is a bulk cell, strained from its own composition's stress-free polar phase. The gap counts a defect's level. The nearest checks against measurements follow. The HSE06 gap, against a film of Hf0.5Zr0.5O2: 6% too high on 1 value (mark 10%). This met our marks."], "agreement": {"margin": 0.03, "all methods": {"on_each_pair's_order": {"agree": 3, "disagree": 0}}}}, {"quantity": "the barrier to uniform reversal by the tetragonal structure, in meV per formula unit"}, {"quantity": "the barrier to uniform reversal across the cation planes, in meV per formula unit"}, {"quantity": "the barrier on the lowest free path found, in meV per formula unit"}, {"quantity": "the polarisation that reverses by the tetragonal structure, in μC/cm²", "methods_and_checks": ["DFT, from structures that the learned potential PET-MAD proposed. Each semilocal functional has its own relaxations, and any other method is a single point on those of r²SCAN+rVV10. A film is a bulk cell, strained from its own composition's stress-free polar phase. The nearest checks against measurements follow, for r²SCAN+rVV10. The polarisation by the tetragonal route, against spontaneous ones inferred from Y-doped HfO2 films: 12% off on 3 values (mark 20%). This met our marks. That polarisation, against √3 times the remanent one of (111) HfO2 films with Ce, Y or Zr: 2.1 times as large on 5 values (mark 20%); the changes are 46% off; 2 of 2 go the right way. This missed our marks. A remanent value counts only the part of a film that is polar and switches."]}, {"quantity": "the polarisation that reverses across the cation planes, in μC/cm²", "methods_and_checks": ["DFT, from structures that the learned potential PET-MAD proposed. Each semilocal functional has its own relaxations, and any other method is a single point on those of r²SCAN+rVV10. A film is a bulk cell, strained from its own composition's stress-free polar phase. The nearest checks against measurements follow, for r²SCAN+rVV10. The polarisation by the tetragonal route, against spontaneous ones inferred from Y-doped HfO2 films: 12% off on 3 values (mark 20%). This met our marks. That polarisation, against √3 times the remanent one of (111) HfO2 films with Ce, Y or Zr: 2.1 times as large on 5 values (mark 20%); the changes are 46% off; 2 of 2 go the right way. This missed our marks. A remanent value counts only the part of a film that is polar and switches."]}]}